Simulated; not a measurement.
{"formula": "HfGeCl6", "space_group": "P-31c", "property": "spin–orbit splittings at the band edges", "method": {"name": "r²SCAN with spin–orbit coupling", "program": "dft", "known_error": "In our tests on 11 semiconductors with no atom heavier than tellurium, r²SCAN's split-off energies were typically 5% under the measured ones (in Carrier and Wei, arXiv:cond-mat/0403409), while its gaps are usually too narrow, and its spin splittings have had only one test against measurement (Sakano et al., arXiv:1205.3005)."}, "notes": ["The bands, and so the gap, were made self-consistent with spin–orbit coupling, with no atom moved.", "The crystal has an inversion, which with time reversal keeps every level twofold, so no band's spins are split.", "Coordinates of k are in the reciprocal axes of the conventional cell.", "The remaining notes are on the crystal's structure and ground state.", "The gap of a halide in r²SCAN+rVV10 is typically 25 to 35% too narrow, by our tests."], "structure": {"cell": {"a": 6.539, "c": 11.545}, "sites": [["Hf", "2c", "1/3", "2/3", 0.25], ["Ge", "2a", 0, 0, 0.25], ["Cl", "12i", 0.0299, 0.3551, 0.1279]], "relaxed_in": "r²SCAN+rVV10", "starting_structure": "a guess, made by putting other elements into another crystal's structure, and relaxing or resizing it with learned potentials"}, "values": {"r²SCAN_gap_without_the_coupling_eV": 3.57, "r²SCAN_gap_with_the_coupling_eV": 3.49, "valence_top_at": "near k = (0.13, 0.08, 0.08)", "conduction_bottom_at": "near k = (0.21, 0.17, 0.5)", "valence_spin_splitting_meV": 0, "valence_spin_splitting_coefficient_α_eV_Å": 0, "conduction_spin_splitting_meV": 0, "conduction_spin_splitting_coefficient_α_eV_Å": 0}, "ground_state": {"method": "r²SCAN+rVV10", "program": "dft", "energy_above_hull_meV_per_atom": 0, "magnetic_order": "none"}, "notes_on_the_results": {"notes": ["Without the coupling, neither edge is a threefold level that lies clear of the other bands, so no split-off energy is given."]}, "run_times": {"this_property": ["r²SCAN single point, 2 runs (16 atoms): 8 s (32 k-points) and 15 s (144 k-points) on 4 vCPUs (AMD EPYC).", "r²SCAN single point with band energies, 2 runs (16 atoms, 32 k-points): 6 s (bands at 31 k-points) and 8 s (bands at 40 k-points) on 16 vCPUs (AMD EPYC).", "r²SCAN single point with band energies (16 atoms, 32 k-points, bands at 25 k-points): 19 s on 4 vCPUs (Intel Xeon).", "r²SCAN+SOC single point with band energies (16 atoms, 32 k-points, with a search for the band edges over many further k-points): 13 s on 16 vCPUs (AMD EPYC).", "Together these used 10 vCPU-minutes."]}}